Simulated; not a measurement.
{"compound": "Zn2(C10H24N3O)2(Et)2", "formula": "C24H58N6O2Zn2", "g_per_mol": 593.5, "ligands_with_charges_guessed_from_their_bond_lengths": {"C10H24N3O": "CN(C)CC([O-])(CN(C)C)CN(C)C, bound by 1 N and 1 O to 2 metal atoms", "Et": "C[CH2-], bound by 1 C"}, "crystal": "The start is a measured structure (at 150 K, Andrew L. Johnson et al., 2008, doi:10.1021/ic801591d; COD 4306774). As it's used here, it's in P-1 and is made of molecules, with 1 C24H58N6O2Zn2 in a primitive cell.", "method": "Plane-wave PAW DFT in VASP 6.6.1, at 520 eV, without spin–orbit coupling. rev-vdW-DF2 relaxed the crystal, with its cell and in its starting symmetry unless a mode at Γ proved clearly unstable, and the free molecule. r²SCAN-D4, r²SCAN+rVV10 and, in all but the dearest crystals, PBE0-D4 are single points on those structures. The compound is taken to stay this crystal and to evaporate whole: melting, other crystal forms, the loss of a ligand and decomposition weren't calculated, so a value doesn't show that it can be sublimed. Each molecule is in a cube that keeps it over 9 Å from its images, with a dipole correction. The crystal's k-mesh is 2×2×2 for its energies, in a primitive cell of 8.8×9.4×10.3 Å. PBE0's exact exchange is cut off at 7 Å in both phases. No other size of molecule was tried in the vapour. Every method shares rev-vdW-DF2's harmonic vibrations. The crystal has no thermal expansion or disorder, which overstates the entropy of sublimation and the pressure. The gas is ideal, with one conformer and any mirror image. Above its melting point the real pressure is the liquid's, which is lower. The vibrations come from finite differences, of 0.015 Å in the gas and 0.015 Å in the crystal, in a cell of 184 atoms at one k-point, with Phonopy and no dipole–dipole correction. Imaginary modes count as real, and none as under 8 cm⁻¹. By our own approximation, each group that can turn has a weak further spring, so that its entropy tends to a free rotor's and doesn't grow without limit.", "known_errors": ["In a check against measurements, rev-vdW-DF2 met our marks for enthalpies and temperatures, but missed our mark for changes between like compounds. They're mostly halides, carbonyls, cyclopentadienyls and β-diketonates, with no amide or alkoxide. Some vibrations, single points and gases' shapes were redone after its first scores.", "On 69 measured crystals the enthalpy's mean error was 13% in rev-vdW-DF2, 13% in r²SCAN-D4, 19% in r²SCAN+rVV10 and 11% in PBE0-D4, with biases of +8%, +3%, +17% and +3%. Part of that is the measurements', as two of one compound differ by 13% on average, in the 39 that have several. In rev-vdW-DF2 the change between 92 like pairs was off by 14 kJ/mol (81% of its mean size), with the right sign in 40 of the 53 changes of 10 kJ/mol or more.", "On 29, the kelvins at which a measured pressure is reached were off by 8%, 12%, 8% and 12%, in that order of methods, and the pressures by a mean 1.0, 1.6, 1.0 and 1.7 powers of ten. For the 16 metal-organics, hypothetical packings included, log10 of the calculated pressure over the measured one averaged +1.2, +1.9, +0.1 and +2.4, and 9 M(acac)3's entropies of sublimation were 12 to 20% too high, which r²SCAN+rVV10's high enthalpies offset.", "Hypothetical packings were off by 24% in 25 enthalpies and 15% in 6 temperatures, in rev-vdW-DF2. The worst temperature, ZrBr4's, was off by -44%.", "A second DFT program, our DFT code, repeated 44 early crystals' static energies on the same structures. It differed by a mean 1.5% in r²SCAN+rVV10, but was always lower in rev-vdW-DF2: by 4 to 7% for compounds with carbon, and by up to 18% for halides.", "In small crystals, 680 eV (six tested) or finer grids (five) moved the static energies by 0.6% at most. Another 3 Å on the least vacuum and the mesh's least repeat (eleven) moved them by up to 0.3%, or 2% in SbI3. A larger cell for the vibrations moved six crystals' entropies by up to 1.6%, and their lowest optical modes by up to 7%, but in 39 whose first cell had forces of over 0.04 eV/Å it moved the entropy by up to 6%, and in 17 of those a low mode by 10 to 58%. ", "For a random 30 early molecules of over 35 atoms, a longer search of the gas's shapes, from another seed, gained at most 0.6 kJ/mol (0.3% of the static energy). "], "spin": {"net_unpaired_electrons": "0", "about": "No other spin of the crystal's own molecule was calculated. The monomer's spin was chosen separately."}, "sublimation": [{"change": "Zn2(C10H24N3O)2(Et)2, crystal → Zn2(C10H24N3O)2(Et)2, gas", "static_energy_kJ_per_mol": {"rev-vdW-DF2": 172.3, "r²SCAN-D4": 156.9, "r²SCAN+rVV10": 186.4, "PBE0-D4": 140.4, "range": "46.0 kJ/mol, 28% of their mean size"}, "enthalpy_at_298_K_kJ_per_mol": {"rev-vdW-DF2": 169.3, "r²SCAN-D4": 153.9, "r²SCAN+rVV10": 183.4, "PBE0-D4": 137.4, "range": "46.0 kJ/mol, 29% of their mean size"}, "entropy_at_298_K_and_1_bar_J_per_mol_K": 292, "zero_point_change_kJ_per_mol": -4.2}, {"change": "1/2 Zn2(C10H24N3O)2(Et)2, crystal → ZnC12H29N3O (the monomer), gas", "static_energy_kJ_per_mol": {"rev-vdW-DF2": 131.7, "r²SCAN-D4": 131.3, "r²SCAN+rVV10": 148.1, "PBE0-D4": 120.8, "range": "27.3 kJ/mol, 21% of their mean size"}, "enthalpy_at_298_K_kJ_per_mol": {"rev-vdW-DF2": 127.5, "r²SCAN-D4": 127.1, "r²SCAN+rVV10": 143.9, "PBE0-D4": 116.6, "range": "27.3 kJ/mol, 21% of their mean size"}, "entropy_at_298_K_and_1_bar_J_per_mol_K": 249, "zero_point_change_kJ_per_mol": -3.6}], "vapour_pressure_over_the_crystal": {"°C": [25, 100, 150, 200], "log10_Pa": {"r²SCAN-D4": [0.2, 2.3, 4.0], "r²SCAN+rVV10": [-7.2, 0.2, 2.0], "PBE0-D4": [-2.4, 1.7, 3.7, 5.3]}, "K_at_which_it_is_133_Pa_(1_Torr)": {"rev-vdW-DF2": 421, "r²SCAN-D4": 419, "r²SCAN+rVV10": 476, "PBE0-D4": 382, "range": "94 K, 22% of their mean size"}, "share_of_the_molecules_there": {"Zn2(C10H24N3O)2(Et)2": {"rev-vdW-DF2": 0.0012, "r²SCAN-D4": 0.08, "r²SCAN+rVV10": 0.0087, "PBE0-D4": 0.22}, "ZnC12H29N3O (the monomer)": {"rev-vdW-DF2": 1.0, "r²SCAN-D4": 0.92, "r²SCAN+rVV10": 0.99, "PBE0-D4": 0.78}}}, "parts_of_the_first_static_energy_kJ_per_mol": {"parting_the_rigid_molecules_in_rev-vdW-DF2": 176.9, "their_relaxing_in_the_gas_in_rev-vdW-DF2": -4.6, "the_D4_term_of_r²SCAN-D4": 104.8, "the_D4_term_of_PBE0-D4": 161.9}, "in_rev-vdW-DF2": {"mean_bonds_Å": {"measured": {"Zn–O": 2.025, "Zn–C": 1.985, "Zn–N": 2.185}, "relaxed_crystal": {"Zn–O": 2.046, "Zn–C": 1.984, "Zn–N": 2.214}, "gas": {"Zn–O": 2.045, "Zn–C": 1.979, "Zn–N": 2.23}}, "crystal": {"density_g_per_cm3": 1.301, "short_contacts_between_molecules_Å": {"N···H": 2.65, "H···H": 2.26, "C···H": 2.85}, "lowest_optical_modes_at_Γ_cm-1": "43 55 56 56 65 69 77 82 87 91 94 94", "space_group": "P-1", "hall_symbol": "-P 1", "cell_Å_and_degrees": [8.843, 9.381, 10.336, 105.731, 105.499, 102.166], "fractional_sites": "Zn 0.0327 0.5229 0.3695; O 0.8364 0.4212 0.4208; N 0.5070 0.3027 0.1618; N 0.5657 0.0093 0.2891; N 0.0361 0.2796 0.2922; C 0.5325 0.4629 0.2481; C 0.4197 0.2741 0.0116; C 0.6126 0.9031 0.3603; C 0.3876 0.9638 0.2199; C 0.9899 0.7815 0.2601; C 0.6611 0.2638 0.1746; C 0.6407 0.1742 0.3804; C 0.7584 0.2655 0.3235; C 0.0221 0.2304 0.1402; C 0.1915 0.2650 0.3774; C 0.8942 0.1860 0.3152; C 0.0450 0.6349 0.2332; H 0.6203 0.5477 0.2242; H 0.5833 0.4812 0.3625; H 0.4137 0.4882 0.2248; H 0.3021 0.3003 0.9995; H 0.4925 0.3485 0.9675; H 0.3944 0.1517 0.9460; H 0.5655 0.9047 0.4503; H 0.7477 0.9317 0.4030; H 0.5628 0.7833 0.2827; H 0.3440 0.8453 0.1400; H 0.3205 0.9621 0.2968; H 0.3560 0.0456 0.1662; H 0.9970 0.8385 0.1799; H 0.8612 0.7553 0.2575; H 0.0659 0.8707 0.3659; H 0.7440 0.3445 0.1427; H 0.6285 0.1452 0.0972; H 0.7121 0.1857 0.4904; H 0.5450 0.2315 0.3889; H 0.1255 0.3073 0.1276; H 0.0256 0.1090 0.1022; H 0.9068 0.2381 0.0734; H 0.1910 0.1422 0.3460; H 0.2073 0.3094 0.4916; H 0.2958 0.3339 0.3592; H 0.9423 0.1744 0.4207; H 0.8435 0.0676 0.2338; H 0.1729 0.6644 0.2328; H 0.9687 0.5516 0.1244"}, "gas": {"Zn2(C10H24N3O)2(Et)2": {"search": "The learned potential OrbMol-v2 relaxed 40 shaken starts, with any groups turned, and no other isomer tried. DFT relaxed the shape that it has in the crystal's start, and the potential's lowest. They ended within 0.3 kJ/mol.", "ligand_atoms_at_bonding_distance": "Zn has 1 C and 1 N and 2 O (×2)", "dipole_D": 0.0, "symmetry_within_0.3_Å": {"symmetry_number": 1}, "lowest_modes_cm-1": "22 33 37 42 46 51 60 60 66 68 71 75", "structure_Å": "Zn 0.867 -0.991 -0.729; Zn -0.867 0.991 0.729; O 0.401 1.014 -0.853; O -0.401 -1.014 0.853; N 2.026 2.481 -3.114; N -1.233 3.118 -3.487; N -2.026 -2.481 3.114; N 1.233 -3.118 3.487; N -0.677 -1.136 -2.332; N 0.677 1.136 2.332; C 2.847 2.525 -1.911; C 2.860 2.540 -4.306; C -2.687 3.163 -3.535; C -0.655 4.369 -3.964; C -2.847 -2.525 1.911; C -2.860 -2.540 4.306; C 2.687 -3.163 3.535; C 0.655 -4.369 3.964; C 3.788 -1.403 -0.284; C -3.788 1.403 0.284; C 1.145 1.315 -3.168; C -0.713 2.714 -2.172; C -1.145 -1.315 3.168; C 0.713 -2.714 2.172; C -0.039 1.323 -2.173; C 0.039 -1.323 2.173; C -0.109 -1.765 -3.537; C -1.818 -1.944 -1.863; C 0.109 1.765 3.537; C 1.818 1.944 1.863; C -1.103 0.268 -2.576; C 1.103 -0.268 2.576; C 2.583 -1.907 -1.091; C -2.583 1.907 1.091; H 3.536 1.649 -1.839; H 2.204 2.522 -1.024; H 3.457 3.442 -1.920; H 3.489 3.443 -4.272; H 3.535 1.656 -4.403; H 2.227 2.590 -5.206; H -3.114 3.941 -2.858; H -3.115 2.192 -3.245; H -3.017 3.387 -4.561; H -0.974 4.552 -5.002; H -0.970 5.245 -3.350; H 0.441 4.295 -3.934; H -3.536 -1.649 1.839; H -2.204 -2.522 1.024; H -3.457 -3.442 1.920; H -3.489 -3.443 4.272; H -3.535 -1.656 4.403; H -2.227 -2.590 5.206; H 3.114 -3.941 2.858; H 3.115 -2.192 3.245; H 3.017 -3.387 4.561; H 0.974 -4.552 5.002; H 0.970 -5.245 3.350; H -0.441 -4.295 3.934; H 4.729 -1.914 -0.560; H 3.955 -0.323 -0.430; H 3.654 -1.562 0.800; H -4.729 1.914 0.560; H -3.955 0.323 0.430; H -3.654 1.562 -0.800; H 1.734 0.379 -3.012; H 0.720 1.286 -4.185; H -1.522 2.698 -1.417; H 0.039 3.439 -1.823; H -1.734 -0.379 3.012; H -0.720 -1.286 4.185; H 1.522 -2.698 1.417; H -0.039 -3.439 1.823; H 0.234 -2.780 -3.288; H -0.866 -1.828 -4.343; H 0.751 -1.192 -3.902; H -2.619 -1.989 -2.629; H -2.218 -1.509 -0.939; H -1.476 -2.968 -1.648; H -0.234 2.780 3.288; H 0.866 1.828 4.343; H -0.751 1.192 3.902; H 2.619 1.989 2.629; H 2.218 1.509 0.939; H 1.476 2.968 1.648; H -1.974 0.453 -1.927; H -1.427 0.400 -3.626; H 1.974 -0.453 1.927; H 1.427 -0.400 3.626; H 2.456 -2.994 -0.929; H 2.798 -1.793 -2.170; H -2.456 2.994 0.929; H -2.798 1.793 2.170"}, "ZnC12H29N3O (the monomer)": {"search": "The learned potential OrbMol-v2 relaxed 88 shaken starts, with its groups turned and its ligands swung about the metal. DFT relaxed the shape that it has in the crystal's start, and the potential's lowest. The second ended lower, by 26.7 kJ/mol. The potential then pulled loose donor atoms onto the metal, and searched again if that helped. DFT relaxed the result, which gained under 0.3 kJ/mol, if anything.", "net_unpaired_electrons": 0, "ligand_atoms_at_bonding_distance": "Zn has 1 C and 2 N and 1 O", "dipole_D": 3.52, "symmetry_within_0.3_Å": {"symmetry_number": 1, "is_chiral": true}, "lowest_modes_cm-1": "36 41 55 58 72 77 95 98 119 136 158 165", "structure_Å": "Zn -0.873 0.231 1.081; O -0.291 -1.176 -0.080; N 1.950 -2.525 -1.671; N 1.310 0.888 0.827; N -1.473 1.048 -0.980; C 1.320 -3.600 -0.907; C 2.732 -3.066 -2.772; C 1.953 0.387 2.052; C 1.580 2.322 0.674; C -1.539 2.376 2.987; C 0.986 -1.534 -2.133; C 1.718 0.098 -0.365; C -1.865 0.919 2.626; C 0.487 -0.547 -1.057; C -2.695 0.261 -1.228; C -1.752 2.471 -1.189; C -0.360 0.548 -1.815; H 0.724 -3.169 -0.094; H 2.099 -4.261 -0.497; H 0.643 -4.215 -1.548; H 3.479 -3.772 -2.380; H 2.105 -3.613 -3.517; H 3.262 -2.257 -3.296; H 1.571 0.942 2.922; H 3.055 0.503 2.008; H 1.713 -0.678 2.178; H 2.670 2.529 0.634; H 1.126 2.695 -0.252; H 1.149 2.875 1.521; H -2.153 2.752 3.825; H -0.485 2.496 3.291; H -1.704 3.061 2.138; H 0.085 -2.016 -2.585; H 1.470 -0.945 -2.936; H 2.375 -0.729 -0.059; H 2.292 0.736 -1.063; H -2.944 0.824 2.410; H -1.685 0.269 3.500; H -3.480 0.569 -0.522; H -3.060 0.419 -2.264; H -2.468 -0.802 -1.077; H -0.858 3.071 -0.974; H -2.554 2.786 -0.504; H -2.078 2.683 -2.229; H 0.281 1.399 -2.099; H -0.765 0.123 -2.756"}}}, "run_times": ["r²SCAN single point on a molecule, to choose its spin, in VASP (92 atoms): 104 s on 32 vCPUs (AMD EPYC).", "rev-vdW-DF2 relaxation of a crystal and its cell in VASP (92 atoms): 818 s on 16 vCPUs (AMD EPYC).", "rev-vdW-DF2 force constants of a crystal by finite differences in VASP, 4 runs (184 atoms): 3,681 to 5,588 s each on 16 vCPUs (AMD EPYC, Intel Xeon).", "phonons and free energies from the force constants, in Phonopy (92 atoms): 7 s on 4 vCPUs (AMD EPYC).", "single points on a crystal, up to r²SCAN+rVV10, in VASP (92 atoms): 692 s on 16 vCPUs (AMD EPYC).", "single points on a crystal, up to PBE0, in VASP (92 atoms): 7,101 s on 16 vCPUs (AMD EPYC).", "rev-vdW-DF2 single point on a molecule in its crystal's shape, in VASP (92 atoms): 242 s on 32 vCPUs (Intel Xeon).", "a search of a molecule's shapes, with the learned potential OrbMol-v2, 4 runs (46 to 92 atoms): 61 to 364 s each on 8 vCPUs (AMD EPYC, Intel Xeon).", "rev-vdW-DF2 relaxation of a molecule in VASP, 2 runs (92 atoms): 447 to 809 s each on 32 vCPUs (AMD EPYC).", "rev-vdW-DF2 force constants of a molecule by finite differences in VASP, 14 runs (92 atoms): 1,246 to 1,939 s each on 32 vCPUs (AMD EPYC, Intel Xeon).", "single points on a molecule, up to r²SCAN+rVV10, in VASP (92 atoms): 1,444 s on 32 vCPUs (AMD EPYC).", "single points on a molecule, up to PBE0, in VASP (92 atoms): 605 s on 32 vCPUs (Intel Xeon).", "r²SCAN single point on a molecule, to choose its spin, in VASP (46 atoms): 73 s on 16 vCPUs (AMD EPYC).", "rev-vdW-DF2 relaxation of a molecule in VASP, 3 runs (46 atoms): 523 to 1,374 s each on 16 vCPUs (AMD EPYC, Intel Xeon).", "rev-vdW-DF2 force constants of a molecule by finite differences in VASP, 7 runs (46 atoms): 1,660 to 2,820 s each on 16 vCPUs (AMD EPYC, Intel Xeon).", "single points on a molecule, up to r²SCAN+rVV10, in VASP (46 atoms): 433 s on 16 vCPUs (Intel Xeon).", "single points on a molecule, up to PBE0, in VASP (46 atoms): 320 s on 16 vCPUs (AMD EPYC)."]}